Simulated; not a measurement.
{"material": "amorphous Zn₄₁In₃₂Si₂₇ oxide", "family": "amorphous oxide semiconductors", "design": {"base": "Zn", "second": "Si", "second_percent": 27, "third": "In", "third_percent": 32, "fourth": null, "fourth_percent": 0}, "nominal_atomic_percent": {"In": 13.17, "O": 58.85, "Si": 11.11, "Zn": 16.87}, "method": "One cell of this glass, which learned potentials quenched from the melt and DFT then relaxed. One cell's values scatter about the glass's. Springs kept the hot anions from pairing. So fast a quench leaves more disorder than a real glass has, and the composition may really crystallise or unmix. VASP then calculated the cells in r²SCAN+rVV10 at one k-point, without spin. A cell counts as relaxed if no force is over 0.15 eV/Å. A learned potential proposes how the ions follow a strain or a field, and directions in which it slides are pinned. That can leave one cell's modulus a fifth too high. The moduli are Voigt's averages, an upper bound. Neighbours are counted within 1.32 times the cation's usual distance to its three nearest anions, and their means are over the cations. The mean bond length averages each kind of bond's median. The formation energy is from the elements' crystals and molecules, whose runs had their own cutoff and k-meshes, with no correction. The electrons' responses are plain r²SCAN's. ε∞ is from our DFT code, by perturbation theory on a 3×3×3 mesh, with the cells as VASP had relaxed them. The ions' part of κ is VASP's, with Born charges from a finite field at one k-point. The spectrum is VASP's, of independent electrons on a 3×3×3 mesh, with the empty bands raised by HSE06's shift. Tauc's line is fitted where α is 30,000 to 200,000 per cm, and no gap is given where it ends well below the cells' lowest transitions. The index is at 633 nm, from our DFT code's ε∞, with that spectrum's dispersion.", "check_against_measurements": {"summary": "Against measurements on dense films and bulk glasses of oxides and oxynitrides, this method's mean error, and its root-mean-square error in a change, were: density 1% low and 5% (45 cases); Young's modulus 18% low and 21% (29 cases); index 1% high and 3% (34 cases); dielectric constant κ 3% low and 37% (76 cases); Tauc gap 13% low and 23% (31 cases, and 1 with no value). Over amorphous materials of all sorts, they were 1% high and 2% for 50 bond lengths, and 1% high and 13% for 53 coordination numbers. No formation energy or thermal conductivity was compared. Those cases had ε∞ from VASP's finite field at one k-point, so the index and κ with our DFT code's ε∞ haven't been compared with measurements.", "properties": {"density": {"bar": "met", "least_change_taken_as_resolved": "12%"}, "Young's modulus": {"bar": "missed, with an error in a change of 21% (23% among films), against a bar of 11% and 64% for predicting no change", "least_change_taken_as_resolved": "26%"}, "refractive index": {"bar": "missed, with an error in a change of 4.1% among films, against a bar of 3.5% and 19% for predicting no change", "least_change_taken_as_resolved": "7%"}, "dielectric constant κ": {"bar": "missed, with an error in a change of 37% (45% among films), against a bar of 15% and 90% for predicting no change", "least_change_taken_as_resolved": "57%"}, "mean bond length": {"bar": "missed, with an error in a change of 2.7% among films, against a bar of 2% and 22% for predicting no change", "least_change_taken_as_resolved": "4%"}, "mean coordination number": {"bar": "missed, with an error in a change of 13% (15% among films), against a bar of 10% and 69% for predicting no change", "least_change_taken_as_resolved": "17%"}}}, "atoms_in_the_cell": {"In": 12, "O": 57, "Si": 11, "Zn": 17}, "density_g_per_cm3": 4.814, "youngs_modulus_gpa": 74.221, "mean_coordination": 4.35, "mean_bond_length_angstrom": 1.939, "formation_energy_ev_per_atom": -2.074, "static_dielectric_constant": 9.809, "refractive_index": 1.87, "bulk_modulus_gpa": 68.506, "shear_modulus_gpa": 28.126, "electronic_dielectric_constant": 3.384, "hse06_gap_between_levels_at_gamma_ev": 3.072, "failures": [], "structure_from_the_learned_potential": {"cubic_cell_side_angstrom": 10.875, "positions_angstrom": {"In": [[9.05, 1.235, 9.542], [3.007, 6.518, 3.492], [9.008, 2.934, 1.54], [3.609, 5.47, 6.692], [1.95, 6.452, 9.553], [7.464, 9.007, 7.137], [8.86, 7.489, 0.994], [1.176, 9.281, 1.619], [6.277, 2.644, 0.528], [9.786, 5.023, 4.151], [3.572, 0.019, 10.548], [6.852, 10.493, 1.289]], "O": [[4.486, 9.768, 7.078], [1.292, 2.222, 3.093], [4.59, 5.647, 2.403], [0.705, 7.86, 8.706], [5.539, 3.486, 4.983], [1.828, 9.721, 10.581], [1.363, 5.386, 3.222], [0.913, 2.794, 7.955], [3.366, 7.513, 7.997], [6.018, 7.822, 7.942], [2.598, 1.996, 0.006], [3.026, 10.701, 1.879], [7.634, 0.968, 5.46], [5.196, 9.08, 1.759], [7.91, 3.967, 10.834], [3.719, 0.978, 8.59], [3.973, 6.88, 5.27], [0.039, 7.577, 1.228], [0.15, 10.662, 2.656], [4.33, 9.942, 4.134], [6.853, 8.494, 5.166], [7.993, 7.404, 2.885], [6.979, 4.71, 8.038], [10.081, 4.907, 7.997], [9.547, 1.828, 3.211], [0.301, 4.145, 5.693], [3.063, 3.843, 5.418], [1.765, 5.323, 7.683], [4.504, 3.953, 0.448], [3.84, 1.345, 5.914], [8.677, 2.242, 7.705], [7.407, 0.001, 7.943], [6.197, 2.311, 7.02], [9.395, 8.327, 7.184], [8.885, 6.423, 10.036], [10.395, 0.134, 8.476], [4.61, 9.173, 9.735], [7.577, 8.893, 0.153], [3.988, 2.475, 3.36], [5.747, 6.263, 0.022], [2.019, 10.532, 7.08], [8.024, 1.175, 0.462], [9.31, 9.031, 4.669], [2.784, 8.349, 2.642], [9.77, 4.827, 2.12], [10.868, 0.819, 5.106], [0.796, 4.932, 10.49], [0.781, 8.083, 5.605], [5.836, 2.624, 9.422], [10.232, 2.606, 10.621], [6.959, 3.023, 2.501], [4.392, 4.136, 8.041], [5.25, 0.828, 0.699], [3.134, 6.346, 0.328], [8.368, 3.968, 5.129], [9.461, 6.542, 5.396], [7.699, 10.092, 3.139]], "Si": [[3.93, 9.571, 2.652], [3.518, 0.31, 7.139], [7.871, 8.647, 3.875], [0.157, 1.152, 3.506], [7.492, 1.34, 7.02], [4.466, 5.538, 0.747], [4.622, 8.559, 8.251], [10.079, 7.969, 5.691], [0.576, 4.249, 7.283], [4.131, 2.664, 4.975], [5.904, 3.496, 8.083]], "Zn": [[1.139, 2.899, 10.024], [3.849, 2.818, 9.613], [5.752, 8.164, 0.116], [8.989, 0.193, 4.383], [4.904, 8.583, 5.244], [7.272, 2.629, 4.42], [0.584, 5.637, 1.443], [9.879, 6.933, 8.474], [1.547, 3.722, 4.239], [1.808, 8.539, 7.077], [0.578, 9.738, 9.231], [2.882, 1.809, 1.961], [7.149, 5.48, 9.841], [0.451, 1.021, 6.983], [8.537, 4.18, 6.961], [9.722, 4.524, 10.062], [5.371, 4.019, 3.076]]}}, "structure_relaxed_by_dft": {"cubic_cell_side_angstrom": 10.857, "positions_angstrom": {"In": [[9.02, 1.246, 9.536], [2.925, 6.526, 3.527], [8.973, 2.983, 1.533], [3.63, 5.467, 6.699], [1.95, 6.454, 9.539], [7.489, 8.997, 7.139], [8.832, 7.356, 1.031], [1.14, 9.276, 1.59], [6.244, 2.627, 0.54], [9.776, 5.078, 4.115], [3.559, 0.003, 10.527], [6.839, 10.459, 1.301]], "O": [[4.499, 9.741, 7.067], [1.295, 2.254, 3.036], [4.528, 5.646, 2.433], [0.723, 7.839, 8.661], [5.552, 3.494, 4.999], [1.837, 9.655, 10.535], [1.277, 5.385, 3.238], [0.92, 2.791, 7.939], [3.401, 7.477, 7.991], [6.054, 7.797, 7.947], [2.582, 1.983, 10.846], [2.985, 10.689, 1.871], [7.655, 0.943, 5.458], [5.165, 9.062, 1.78], [7.867, 3.963, 10.805], [3.714, 0.962, 8.573], [3.951, 6.88, 5.269], [0.031, 7.557, 1.218], [0.107, 10.682, 2.605], [4.281, 9.947, 4.144], [6.856, 8.482, 5.185], [7.984, 7.338, 2.93], [6.961, 4.693, 8.001], [10.065, 4.904, 7.978], [9.529, 1.888, 3.203], [0.291, 4.137, 5.677], [3.073, 3.859, 5.397], [1.775, 5.317, 7.663], [4.474, 3.934, 0.467], [3.827, 1.352, 5.906], [8.667, 2.262, 7.689], [7.424, 0.004, 7.968], [6.179, 2.269, 7.011], [9.437, 8.368, 7.178], [8.854, 6.405, 9.995], [10.386, 0.169, 8.476], [4.618, 9.153, 9.727], [7.572, 8.82, 0.221], [4.013, 2.47, 3.352], [5.722, 6.231, 0.049], [2.02, 10.492, 7.048], [8.003, 1.167, 0.481], [9.327, 8.99, 4.653], [2.737, 8.341, 2.645], [9.663, 4.938, 2.063], [0.021, 0.837, 5.068], [0.802, 4.92, 10.453], [0.825, 8.017, 5.56], [5.835, 2.606, 9.412], [10.197, 2.619, 10.619], [6.941, 3.037, 2.501], [4.381, 4.103, 8.034], [5.228, 0.811, 0.706], [3.107, 6.339, 0.347], [8.361, 3.99, 5.068], [9.445, 6.517, 5.465], [7.694, 10.058, 3.147]], "Si": [[3.885, 9.562, 2.658], [3.518, 0.298, 7.117], [7.87, 8.612, 3.887], [0.158, 1.189, 3.464], [7.498, 1.33, 7.019], [4.431, 5.521, 0.776], [4.651, 8.534, 8.243], [10.098, 7.948, 5.692], [0.581, 4.247, 7.267], [4.141, 2.666, 4.967], [5.9, 3.467, 8.065]], "Zn": [[1.122, 2.889, 10.007], [3.834, 2.803, 9.583], [5.73, 8.134, 0.141], [9.011, 0.173, 4.366], [4.905, 8.576, 5.222], [7.285, 2.6, 4.407], [0.587, 5.615, 1.414], [9.874, 6.922, 8.449], [1.542, 3.701, 4.245], [1.849, 8.49, 7.042], [0.579, 9.713, 9.179], [2.918, 1.83, 1.939], [7.112, 5.473, 9.801], [0.449, 1.035, 6.961], [8.532, 4.219, 6.901], [9.691, 4.515, 10.016], [5.405, 4.079, 3.108]]}}, "run_times": ["r²SCAN response to a field in our DFT code, 4 runs (95 to 102 atoms): 23 to 32 s each on one H100."]}